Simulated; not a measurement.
{"formula": "Cs2Pa2USe6", "space_group": "C2/m", "property": "Bader charges", "method": {"name": "r²SCAN+rVV10, with Bader's analysis of the density", "program": "our DFT code", "known_error": "In our tests on over 100 crystals, our DFT code's and VASP's mean charges of an element differed by 0.01 e in the median, and by about 0.3 e at most, in perchlorates, where our DFT code's match a calculation with all the electrons."}, "notes": ["A Bader charge is not an oxidation state: in a salt it's usually smaller, and in an alloy it also counts how the atoms share the space.", "Our own script averages the atoms' charges, and gives any maximum of the density on a bond between two like atoms of a non-metal or metalloid to those atoms.", "Electrons between the atoms, as in an electride, count as an atom's unless the density has a maximum there.", "The values leave out spin–orbit coupling.", "The remaining notes are on the crystal's structure and ground state.", "Few compounds of Pa have been made, so a missing competing phase is likelier than usual.", "A partly filled 5f shell has several states in r²SCAN, and a calculation can end in one that is up to 0.1 eV per atom above the lowest, with another gap and another ranking of the magnetic orders.", "The ground state's moments on protactinium and uranium are the spins alone, without the orbital moments that spin–orbit coupling brings. The real moments on protactinium and uranium, and their order, may be quite different, or they may vanish.", "r²SCAN puts the filled 5f levels of protactinium and uranium too high and the empty ones too low, which can close a gap, and then makes its magnetic order unreliable.", "r²SCAN+rVV10 can give a metal moments that are too large, or that the real one lacks, and can choose the wrong order."], "caution": "The crystal's structure or ground state is in some doubt; see the notes after the results.", "values": {"mean_charges_e": {"Cs": 0.8, "Pa": 1.99, "U": 1.83, "Se": -1.24}, "mean_basin_volumes_Å3": {"Cs": 38.9, "Pa": 22.4, "U": 22.7, "Se": 38.0}}, "structure": {"cell": {"a": 7.32, "b": 12.63, "c": 8.873, "beta": 105.55}, "sites": [["Cs", "4g", 0, 0.1675, 0], ["Pa", "4h", 0, 0.3369, 0.5], ["U", "2c", 0, 0, 0.5], ["Se", "4i", 0.2728, 0, 0.3076], ["Se", "8j", 0.229, 0.1701, 0.6868]], "relaxed_in": "r²SCAN+rVV10", "starting_structure": "a calculated one from the Alexandria database"}, "ground_state": {"method": "r²SCAN+rVV10", "program": "our DFT code", "energy_above_hull_meV_per_atom": 28, "magnetic_order": "ferromagnetic", "kind_of_order_is_decided_in_this_method": false}, "notes_on_the_results": {"notes": ["The basins leave out 5% of the cell, where the density is under 0.001 electrons per bohr³.", "The remaining notes are on the crystal's structure and ground state.", "The magnetic order is undecided, since the lowest states are too close to rank with confidence.", "Spin–orbit coupling takes the ground state's density of states at the Fermi level from 0.27 to 0.36 per eV per atom."]}, "run_times": {"this_property": ["Our DFT code, r²SCAN+rVV10 single point with Bader charges (11 atoms, 240 k-points, spin-polarised): 3.8 min on 16 vCPUs (Intel Xeon)."]}}